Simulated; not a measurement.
{"formula": "C7H4BrF2NO", "space_group": "P2_12_12_1", "property": "Bader charges", "method": {"name": "r²SCAN+rVV10, with Bader's analysis of the density", "program": "our DFT code", "known_error": "In our tests on over 100 crystals, our DFT code's and VASP's mean charges of an element differed by 0.01 e in the median, and by about 0.3 e at most, in perchlorates, where our DFT code's match a calculation with all the electrons."}, "notes": ["Sites are numbered by element in the order of the structure's list, and are given only where an element's atoms differ by 0.05 e or more.", "A Bader charge is not an oxidation state: in a salt it's usually smaller, and in an alloy it also counts how the atoms share the space.", "Our own script averages the atoms' charges, and gives any maximum of the density on a bond between two like atoms of a non-metal or metalloid to those atoms.", "The remaining notes are on the crystal's structure and ground state.", "In a crystal of molecules, the gap in r²SCAN+rVV10 was typically 35 to 45% narrower than by G₀W₀ in our tests."], "structure": {"cell": {"a": 4.48, "b": 11.005, "c": 14.757}, "sites": [["C", "4a", 0.0367, 0.0902, 0.0704], ["C", "4a", 0.0335, 0.2411, 0.1852], ["C", "4a", 0.0776, 0.6986, 0.3964], ["C", "4a", 0.1416, 0.9278, 0.6967], ["C", "4a", 0.1962, 0.2466, 0.3903], ["C", "4a", 0.2565, 0.0254, 0.1157], ["C", "4a", 0.251, 0.1796, 0.2347], ["H", "4a", 0.0911, 0.2797, 0.6718], ["H", "4a", 0.1574, 0.0595, 0.5901], ["H", "4a", 0.2465, 0.7502, 0.4319], ["H", "4a", 0.1713, 0.7269, 0.9498], ["O", "4a", 0.0773, 0.7394, 0.1062], ["N", "4a", 0.1349, 0.7778, 0.8171], ["Br", "4a", 0.1086, 0.5279, 0.5407], ["F", "4a", 0.0729, 0.4873, 0.7582], ["F", "4a", 0.0689, 0.8469, 0.2827]], "relaxed_in": "r²SCAN+rVV10", "starting_structure": "a measured one from the Crystallography Open Database"}, "values": {"mean_charges_e": {"C": 0.45, "H": 0.22, "O": -1.25, "N": -1.34, "Br": -0.04, "F": -0.68}, "charges_of_unlike_sites_e": {"C1": -0.09, "C2": 0.54, "C3": 0.06, "C4": 0.54, "C5": 1.51, "C6": 0.08, "C7": 0.5, "H1": 0.52, "H2": 0.12, "H3": 0.11, "H4": 0.12}, "mean_basin_volumes_Å3": {"C": 9.1, "H": 5.0, "O": 17.1, "N": 13.4, "Br": 35.7, "F": 15.3}}, "ground_state": {"method": "r²SCAN+rVV10", "program": "our DFT code", "energy_above_hull_meV_per_atom": 292, "magnetic_order": "none"}, "notes_on_the_results": {"notes": ["The remaining notes are on the crystal's structure and ground state.", "Its volume ends 8% smaller than in the measured structure from which it began. The calculation leaves out thermal and zero-point expansion."]}, "run_times": {"this_property": ["Our DFT code, r²SCAN+rVV10 single point with Bader charges (64 atoms, 60 k-points): 39 s on 16 vCPUs (Intel Xeon)."]}}